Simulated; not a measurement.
{"formula": "PbNbS2", "space_group": "P6_3/mmc", "property": "plasma frequency and Fermi velocity", "method": {"name": "r²SCAN", "program": "The DFT code and BoltzTraP2 26.3.1", "known_error": "In our tests on 28 metals, its plasma frequencies missed the measured ones by 13% in the median and were mostly too high, most of all in the magnets Fe and FeSn, at 1.7 and 2.6 times the measured."}, "notes": ["BoltzTraP2 interpolated the bands from 700 irreducible k-points. The sums over the Fermi surface are at 300 K, without spin–orbit coupling. The plasma frequency is Drude's, unscreened. All electrons are taken to have one mean free path λ, which isn't calculated. Correlations that make electrons heavier are left out."], "structure": {"cell": {"a": 3.379, "c": 17.85}, "sites": [["Pb", "2a", 0, 0, 0], ["Nb", "2c", "1/3", "2/3", 0.25], ["S", "4e", 0, 0, 0.1639]], "relaxed_in": "r²SCAN", "starting_structure": "a calculated one from the Materials Project"}, "values": {"plasma_frequency_eV": 4.29, "rms_fermi_velocity_1e5_m_per_s": 7.54, "resistivity_times_mean_free_path_1e-16_ohm_m2": 24.5, "lowest_plasma_frequency_eV": 2.65, "highest_plasma_frequency_eV": 4.91, "resistivity_times_mean_free_path_along_best_axis_1e-16_ohm_m2": 19.3, "resistivity_times_mean_free_path_along_worst_axis_1e-16_ohm_m2": 53.5}, "ground_state": {"method": "r²SCAN", "program": "dft", "energy_above_hull_meV_per_atom": 0, "magnetic_order": "none"}, "notes_on_the_results": {"notes": ["The plasma frequency is 4.91 eV in the ab plane and 2.65 along c, with a root mean square of 4.29. On their own k-mesh, these sums have 0.27 states per eV and atom at the Fermi level.", "The resistivity times λ is 19.3 × 10⁻¹⁶ Ω m² in the ab plane and 53.5 along c, with a harmonic mean of 24.5.", "The remaining notes are on the crystal's structure and ground state.", "Spin–orbit coupling takes the ground state's density of states at the Fermi level from 0.30 to 0.43 per eV per atom."]}, "run_times": {"this_property": ["r²SCAN single point with band energies, 2 runs (8 atoms, 432 k-points): 12 s (bands at 48 k-points) and 17 s (bands at 120 k-points) on 4 vCPUs (AMD EPYC).", "r²SCAN single point with band energies, 5 runs (8 atoms, 432 k-points): from 10 s (bands at 320 k-points) to 13 s (bands at 700 k-points) on 16 vCPUs (AMD EPYC), summing to 54 s.", "BoltzTraP2, band interpolation and Boltzmann transport, 4 runs (8 atoms, 6 bands): from 9 s (48 irreducible k-points) to 17 s (300 irreducible k-points) on 4 vCPUs (AMD EPYC), summing to 48 s.", "Together these used 20 vCPU-minutes."]}}